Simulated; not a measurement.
{"formula": "Ba4As2P", "space_group": "I-42d", "property": "band gap", "method": {"name": "HSE06, without phonons or spin–orbit coupling", "program": "dft", "known_error": "In our tests HSE06 closed several narrow gaps, of up to 0.3 eV, and an optical one of 0.75 eV. A zero can also be false where the real crystal has a lower symmetry."}, "caution": "Some of these results are doubtful; see the notes after them.", "structure": {"cell": {"a": 9.837, "c": 9.874}, "sites": [["Ba", "16e", 0.07, 0.181, 0.3014], ["As", "8d", 0.376, 0.25, 0.125], ["P", "4a", 0, 0, 0]], "relaxed_in": "r²SCAN+rVV10", "starting_structure": "a calculated one from the Alexandria database"}, "values": {"band_gap_eV": 0.0, "sizes_of_the_largest_moments_within_atomic_spheres_μB": {"As": 0.25, "P": 0.17}}, "ground_state": {"method": "r²SCAN+rVV10", "program": "dft", "energy_above_hull_meV_per_atom": 53, "band_gap_eV": 0.0, "magnetic_order": "ferromagnetic", "kind_of_order_is_decided_in_this_method": false}, "notes_on_the_results": {"notes": ["It isn't counted as a half-metal in HSE06: the majority spin has a gap of 1.81 eV, but the Fermi level lies at or beyond its lower edge.", "HSE06's run for the gap ends with other moments than the ground state's: the net moment per formula unit goes from 0.58 to 0.90 μB.", "The remaining notes are on the crystal's structure and ground state.", "DFT often gives a metal weak moments that the real one lacks, so this one's may not be real."]}, "run_times": {"this_property": ["HSE06 single point with band energies (14 atoms, 32 k-points, bands at 4 k-points, spin-polarised): 66 s on 16 vCPUs (AMD EPYC)."]}}